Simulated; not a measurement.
{"formula": "CuSbS2", "space_group": "Pnma", "property": "point defect", "of": {"defect": "Sb on S's site", "site": ["S", "4c", 0.1216, 0.25, 0.3224]}, "method": {"name": "HSE06 supercell at one k-point, with the atoms held where r²SCAN+rVV10 left them after a search in PBEsol, and corrected for its size", "program": "VASP 6.6.1, with our DFT code for the band gap and the permittivities, and pydefect 0.10.1 for the correction", "known_error": "This sort of defect wasn't checked systematically, but donors' levels deeper than 0.1 eV were 0.3 eV from measured ones on average, and anion vacancies' 0.5 eV."}, "notes": ["Charges from +1 to −1 were calculated, in a supercell of 64 atoms whose images lie 9.7 Å apart. There, at one mean-value k-point, away from Γ, VASP relaxed seven defect structures with PBEsol, and then, with r²SCAN+rVV10, the best at each charge that the defect held. A relaxation stops, often at its first step in the second functional, once it is predicted to gain under 4 meV more in the first or 8 meV in the second, and that gain is counted. One that runs out of steps may have up to 50 meV left. The size correction (after Kumagai and Oba) uses a static permittivity of 15 to 38 by axis. Of two sites it is on the one that is lowest at a charge of −1, by 0.05 eV in PBEsol. Its other charges were started only there, and on another site its levels may differ.", "VASP then ran HSE06 on three of the defect's structures and on the perfect cell, with the atoms held. Those are the states that were stable in r²SCAN or might become so, and the hybrid hasn't tested any other charge. The valence-band top is the perfect cell's highest level, moved by r²SCAN's step from its k-point to the true top, and the gap of 1.6 eV is HSE06's by our DFT code. These values leave out spin–orbit coupling, which hardly changes the ground state's gap.", "Only the nearest neighbours are listed, so longer bonds may be left out.", "The remaining notes are on the crystal's structure and ground state.", "r²SCAN+rVV10 puts Cu's and Ag's filled d levels too high, so such a compound's gap is typically 0.6 to 1.1 eV too narrow, and can close."], "caution": "Some of these results are doubtful; see the notes after them.", "structure": {"cell": {"a": 6.045, "b": 3.772, "c": 14.41}, "sites": [["Cu", "4c", 0.2458, 0.25, 0.1736], ["Sb", "4c", 0.2738, 0.25, 0.9364], ["S", "4c", 0.1216, 0.25, 0.3224], ["S", "4c", 0.378, 0.25, 0.5986]], "relaxed_in": "r²SCAN+rVV10", "starting_structure": "a measured one from the Crystallography Open Database"}, "values": {"host_band_gap_eV": 1.62, "stable_charges": [0, -1], "further_charges_may_be_stable": true, "transition_levels": [{"charges": "0/-1", "above_valence_band_eV": 0.49, "below_conduction_band_eV": 1.13}]}, "ground_state": {"method": "r²SCAN+rVV10", "program": "our DFT code", "energy_above_hull_meV_per_atom": 2, "magnetic_order": "none"}, "notes_on_the_results": {"notes": ["A charge of +1 isn't counted, since its last carriers may belong to the host, and stay near the defect only in so small a cell. But it may be a real state of the defect.", "As the Fermi level rises through the gap, the defect's charge seems to go from +1 to 0, then −1. (+1/0) isn't settled, and came out 0.20 eV above the valence-band top and 1.41 eV below the conduction-band bottom. (0/−1) lies 0.49 eV above the valence-band top and 1.13 eV below the conduction-band bottom.", "Counting from the valence-band top, the study from r²SCAN+rVV10's energies, in the same gap, has (0/−1) at 0.72 eV. Not all of that study's levels are settled.", "At a charge of −1, it has 2 Cu at 2.50 Å and 2 Sb at 2.79 Å, where S had 2 Cu at 2.27 Å and 2 Sb at 2.58 Å. At a charge of 0, with one unpaired electron and 43% of the atoms' spin on one Sb and one Cu, it has 2 Cu at 2.50 to 2.53 Å and 2 Sb at 2.80 Å, where S had 2 Cu at 2.27 Å and 2 Sb at 2.58 Å. At a charge of +1, it has 2 Cu at 2.47 to 2.55 Å and 2 Sb at 2.79 Å, where S had 2 Cu at 2.27 Å and 2 Sb at 2.58 Å, and lies 0.3 Å off the site.", "The remaining notes are on the crystal's structure and ground state.", "Learned potentials relaxed some other structures of this formula and put them higher, and DFT didn't calculate them, so one may still be lower."]}, "run_times": {"this_property": ["Our DFT code, r²SCAN single point, 2 runs (16 atoms): 13 s (30 k-points) and 25 s (120 k-points) on 4 vCPUs (Intel Xeon).", "Our DFT code, r²SCAN single point with band energies (16 atoms, 30 k-points, bands at 56 k-points): 8 s on 16 vCPUs (AMD EPYC).", "Our DFT code, r²SCAN single point with band energies, 5 runs (16 atoms): from 12 s (30 k-points, bands at 15 k-points) to 23 s (30 k-points, bands at 29 k-points) on 4 vCPUs, summing to 89 s.", "Our DFT code, HSE06 single point with band energies (16 atoms, 64 k-points, bands at 4 k-points): 4.4 min on 16 vCPUs (AMD EPYC).", "Our DFT code, r²SCAN DFPT Γ-point phonons, permittivity and Born charges with their ground state (16 atoms, 80 k-points, further k-points of its own for the field's response): 1.9 min on 16 vCPUs (AMD EPYC).", "pydefect, finite-size charge corrections, 9 runs: 2 to 3 s each on 4 vCPUs, summing to 19 s.", "Its runs, timed or not, include those on the perfect crystal, and the semilocal search for the defect's structures."]}}